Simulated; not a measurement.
{"formula": "Hf3Zr3GaBi2", "space_group": "P-62m", "property": "orbital make-up of the electronic states", "method": {"name": "r²SCAN, with Löwdin's projections of the states", "program": "our DFT code", "known_error": "In our tests on 61 crystals, our DFT code and VASP agreed within 0.05 eV on a centre and 1 point on a share nine times in ten, but another choice of orbitals often changes a share by 10 to 60% of itself, and typically moves a centre by 0.1 eV, or by 0.3 for an early metal's d and 0.7 for a metal's p."}, "notes": ["Our DFT code projects the states on free atoms' orbitals, made orthogonal by Löwdin's method, and our own script averages over energy, so counts and shares are approximate.", "A shell's centre is the mean energy of the middle 80% of its filled states, over all its element's atoms, and its marks are the means around their 10% and 90% points. Its count includes its share of the bonds, so a formally empty shell has one too.", "Energies are from the Fermi level, and states are counted down to −17 eV. A shell may have gaps between its marks, so its centre is a mean and needn't be a level. Weight in a distant band can pull a mark far out, and the centre too.", "Densities of states are of both spins, and are converged to about 5%, except beside narrow peaks and in dips. Those at the Fermi level are averaged over about 0.1 eV, so beside a steep edge they take in its tail.", "The rest of the states lies in shells that aren't named, such as most elements' outer s, or in no orbital, as between the atoms. Most metals' empty p shells aren't projected on, so their neighbours' counts and shares take in part of that weight.", "These states are calculated without spin–orbit coupling, which would split Bi 6p and Hf 5d."], "values": {"filled_shells": {"Hf 5d": {"electrons_per_atom": 3.1, "centre_eV": -1.74, "lower_mark_eV": -5.4, "upper_mark_eV": -0.5}, "Zr 4d": {"electrons_per_atom": 3.1, "centre_eV": -1.71, "lower_mark_eV": -4.9, "upper_mark_eV": -0.5}, "Ga 4s": {"electrons_per_atom": 1.1, "centre_eV": -6.97, "lower_mark_eV": -7.5, "upper_mark_eV": -4.5}, "Ga 4p": {"electrons_per_atom": 2.5, "centre_eV": -2.34, "lower_mark_eV": -4.2, "upper_mark_eV": -1.1}, "Bi 6s": {"electrons_per_atom": 1.5, "centre_eV": -12.0, "lower_mark_eV": -12.6, "upper_mark_eV": -10.0}, "Bi 6p": {"electrons_per_atom": 3.6, "centre_eV": -3.76, "lower_mark_eV": -5.3, "upper_mark_eV": -1.9}}, "states_at_the_fermi_level_per_eV_per_atom": 0.3, "mean_states_per_eV_per_atom_in_ranges_from_the_fermi_level": {"−1.5 to 0 eV": 0.97, "−0.3 to 0 eV": 0.42, "0 to 0.3 eV": 0.26, "0 to 1.5 eV": 0.71}, "shares_at_the_fermi_level_percent": {"Hf 5d": 48, "Zr 4d": 41, "Bi 6p": 5, "Ga 4p": 2, "the rest": 4}, "states_at_the_fermi_level_per_eV_per_atom_of_its_element": {"Hf 5d": 0.43, "Zr 4d": 0.37, "Ga 4s": 0.003, "Ga 4p": 0.05, "Bi 6s": 0.002, "Bi 6p": 0.06}}, "structure": {"cell": {"a": 7.677, "c": 3.958}, "sites": [["Hf", "3f", 0.3901, 0, 0], ["Zr", "3g", 0.7598, 0, 0.5], ["Ga", "1a", 0, 0, 0], ["Bi", "2d", "1/3", "2/3", 0.5]], "relaxed_in": "r²SCAN", "starting_structure": "a calculated one from the Open Quantum Materials Database"}, "ground_state": {"method": "r²SCAN", "program": "our DFT code", "energy_above_hull_meV_per_atom": 94, "magnetic_order": "none"}, "notes_on_the_results": {"notes": ["Within 1.5 eV of the Fermi level the density of states, per eV and atom and averaged over about 0.1 eV, is highest (1.78) at −1.00 eV. It stays above half of that from −1.38 to −0.63 eV. Within 1.5 eV of the Fermi level it is lowest (0.25) at +0.15 eV.", "The remaining notes are on the crystal's structure and ground state.", "The crystal lies 94 meV per atom above another structure of this formula, one from OQMD in space group P-62m too but with its atoms arranged differently."]}, "run_times": {"this_property": ["Our DFT code, r²SCAN single point with density of states (9 atoms, 324 k-points, 1,700-point k-mesh for the density of states): 25 s on 16 vCPUs (AMD EPYC)."]}}